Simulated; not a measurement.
{"formula": "NaCa2ScTe4", "space_group": "P2/m", "property": "effective masses", "method": {"name": "r²SCAN+rVV10 without spin–orbit coupling or phonons, as the bare bands' conductivity masses, averaged over each edge's carriers at 300 K", "program": "The DFT code and BoltzTraP2 26.3.1", "known_error": "In our tests against HSE06 with spin–orbit coupling, r²SCAN's mean masses were 8% off for the electrons of 12 semiconductors and 13% off for the holes of nine, which were mostly too light."}, "notes": ["A carrier's mass is the harmonic mean over directions.", "The distance to the next band is the least at one k-point, among the states within 0.1 eV of the edge.", "Spin–orbit coupling on its heavy atoms can change the masses markedly.", "The remaining notes are on the crystal's structure and ground state.", "Without spin–orbit coupling, a narrow gap in r²SCAN+rVV10 of a compound of Sb, Te, Hg or Tl can be too wide as well as too narrow.", "With spin–orbit coupling a gap in r²SCAN+rVV10 is usually too narrow, so it needn't be nearer the real one than the gap without."], "values": {"electron_mass_mₑ": 0.53, "electron_masses_by_direction_mₑ": {"along b": 0.32, "along [101]": 0.43, "along [10−1]": 9.9}, "electron_density_of_states_mass_mₑ": 0.95, "effective_density_of_conduction_states_at_300_K_per_cm3": 2.3e+19, "conduction_bottom_at": "Γ", "distance_to_the_next_conduction_band_eV": 0.89, "hole_mass_mₑ": 0.5, "hole_masses_by_direction_mₑ": {"along b": 0.32, "at 2° from a": 0.53, "at 2° from the normal to the ab plane": 1.0}, "hole_density_of_states_mass_mₑ": 0.58, "effective_density_of_valence_states_at_300_K_per_cm3": 1.1e+19, "valence_top_at": "Γ", "distance_to_the_next_valence_band_eV": 0.01}, "structure": {"cell": {"a": 7.52, "b": 4.377, "c": 7.634, "beta": 108.64}, "sites": [["Na", "1a", 0, 0, 0], ["Ca", "1e", 0.5, 0.5, 0], ["Ca", "1g", 0.5, 0, 0.5], ["Sc", "1f", 0, 0.5, 0.5], ["Te", "2m", 0.2323, 0, 0.7346], ["Te", "2n", 0.2403, 0.5, 0.2613]], "relaxed_in": "r²SCAN+rVV10", "starting_structure": "a calculated one from the Alexandria database"}, "ground_state": {"method": "r²SCAN+rVV10", "program": "dft", "energy_above_hull_meV_per_atom": 63, "magnetic_order": "none"}, "run_times": {"this_property": ["r²SCAN+rVV10 single point with band energies, 5 runs (8 atoms, 96 k-points): from 7 s (bands at 241 k-points) to 18 s (bands at 320 k-points) on 16 vCPUs, summing to 65 s.", "r²SCAN+rVV10 single point with band energies (8 atoms, 96 k-points, bands at 35 k-points): 17 s on 4 vCPUs (Intel Xeon).", "BoltzTraP2, band interpolation and Boltzmann transport (8 atoms, 5 bands, 579 irreducible k-points): 31 s on 4 vCPUs (AMD EPYC).", "Together these used 21 vCPU-minutes."]}}